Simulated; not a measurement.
{"formula": "ZnCr2O4", "space_group": "Fd-3m", "property": "the optical frequencies, with the atoms that move in each", "method": {"name": "lattice dynamics at Γ, starting from the crystal as relaxed in r²SCAN0", "program": "our DFT code", "run_in": "r²SCAN0", "as_run": ["Our DFT code calculated the vibrations at Γ from displacements in r²SCAN0, for the relaxed crystal, in its magnetic order and averaged over that order's domains. The force constants come from a coarser k-mesh than usual, on which soft polar vibrations come out too soft."], "in_general": "The harmonic frequencies at the zone centre of the primitive cell are calculated in the ground state's own method and magnetic order, for a metal or an insulator. They leave out the longitudinal shift, anharmonicity and the rest of the zone, so they can't show that a crystal is stable. Against 15 or more crystals' measurements, r²SCAN's and HSE06's highest frequency was typically 2 or 3% off, more if soft. Our DFT code gives the force constants, or VASP the forces on displaced atoms, from which our own scripts take them. The scripts impose the crystal's symmetry and the acoustic sum rule, and find the modes."}, "values": {"lowest_optical_vibration_at_Γ_in_cm⁻¹": 191, "highest_vibration_at_Γ_without_the_longitudinal_shift_in_cm⁻¹": 724}, "structure": {"origin_choice": 2, "cell": {"a": 8.286}, "sites": [["Zn", "8a", 0.125, 0.125, 0.125], ["Cr", "16d", 0.5, 0.5, 0.5], ["O", "32e", 0.2615, 0.2615, 0.2615]], "relaxed_in": "r²SCAN0", "starting_structure": "a measured one from the Crystallography Open Database"}, "notes_on_the_results": {"notes": ["Our DFT code calculated the vibrations at Γ from displacements in r²SCAN0, for the relaxed crystal, in its magnetic order and averaged over that order's domains. The force constants come from a coarser k-mesh than usual, on which soft polar vibrations come out too soft.", "Optical vibrations at Γ in cm⁻¹, each with the element that has the largest share of its kinetic energy: 191 (×3, 96% Zn), 195 (×3, 58% Zn), 217 (×3, 79% Cr), 328 (×2, 98% Cr), 385 (×3, 72% Cr), 450 (×3, 100% O), 473 (×2, 100% O), 481 (×3, 79% O), 488 (95% Cr), 504 (×3, 67% O), 518 (×2, 98% O), 529 (×3, 96% O), 630 (×3, 77% O), 636 (×3, 99% O), 681 (95% O), 724 (100% O). In a polar crystal these are the transverse frequencies.", "Each element's frequency in cm⁻¹, if one of its atoms moved in every primitive cell, all in step, with the other atoms held, as a root mean square over sites and directions: Zn 215, Cr 365 and O 527. The root mean square of all the frequencies at Γ, with the three acoustic ones as zero, is 451 cm⁻¹."]}, "run_times": {"this_calculation": ["Our DFT code, r²SCAN0 finite-difference Γ-point phonons with their ground state (28 atoms, 18 k-points, spin-polarised): 28 min on 32 vCPUs (AMD EPYC)."]}}